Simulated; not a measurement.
{"material": "amorphous Si₃₈Al₃₇Ca₂₅ oxide", "family": "silicate glasses and oxynitrides", "design": {"base": "Al", "second": "Si", "second_percent": 38, "third": "Ca", "third_percent": 25, "fourth": null, "fourth_percent": 0, "nitrogen": 0}, "nominal_atomic_percent": {"Al": 14.42, "Ca": 9.75, "O": 61.01, "Si": 14.81}, "method": "One cell of this glass, which learned potentials quenched from the melt and DFT then relaxed. One cell's values scatter about the glass's. Springs kept the hot anions from pairing. So fast a quench leaves more disorder than a real glass has, and the composition may really crystallise or unmix. VASP then calculated the cells in r²SCAN+rVV10 at one k-point, without spin. A learned potential proposes how the ions follow a strain or a field, and directions in which it slides are pinned. That can leave one cell's modulus a fifth too high. The moduli are Voigt's averages, an upper bound. Neighbours are counted within 1.32 times the cation's usual distance to its three nearest anions, and their means are over the cations. The mean bond length averages each kind of bond's median. The formation energy is from the elements' crystals and molecules, with no correction. The electrons' responses are plain r²SCAN's. The spectrum is of independent electrons on a finer mesh, with the empty bands raised by HSE06's shift. Tauc's line is fitted where α is 30,000 to 200,000 per cm, and no gap is given where it ends well below the cells' lowest transitions. The index is at 633 nm, from ε∞ in a finite field, with that spectrum's dispersion.", "check_against_measurements": {"summary": "Against measurements on dense films and bulk glasses of oxides and oxynitrides, this method's mean error, and its root-mean-square error in a change, were: density 1% low and 5% (45 cases); Young's modulus 18% low and 21% (29 cases); index 1% high and 3% (34 cases); dielectric constant κ 3% low and 37% (76 cases); Tauc gap 13% low and 23% (31 cases, and 1 with no value). Over amorphous materials of all sorts, they were 1% high and 2% for 50 bond lengths, and 1% high and 13% for 53 coordination numbers. No formation energy or thermal conductivity was compared.", "properties": {"density": {"bar": "met", "least_change_taken_as_resolved": "12%"}, "Young's modulus": {"bar": "missed, with an error in a change of 21% (23% among films), against a bar of 11% and 64% for predicting no change", "least_change_taken_as_resolved": "26%"}, "refractive index": {"bar": "missed, with an error in a change of 4.1% among films, against a bar of 3.5% and 19% for predicting no change", "least_change_taken_as_resolved": "7%"}, "dielectric constant κ": {"bar": "missed, with an error in a change of 37% (45% among films), against a bar of 15% and 90% for predicting no change", "least_change_taken_as_resolved": "45%"}, "Tauc gap": {"bar": "missed, with an error in a change of 23%, against a bar of 9% and 39% for predicting no change", "least_change_taken_as_resolved": "26%"}, "mean bond length": {"bar": "missed, with an error in a change of 2.7% among films, against a bar of 2% and 22% for predicting no change", "least_change_taken_as_resolved": "4%"}, "mean coordination number": {"bar": "missed, with an error in a change of 13% (15% among films), against a bar of 10% and 69% for predicting no change", "least_change_taken_as_resolved": "17%"}}}, "atoms_in_the_cell": {"Al": 14, "Ca": 10, "O": 59, "Si": 14}, "density_g_per_cm3": 2.817, "youngs_modulus_gpa": 87.277, "mean_coordination": 4.763, "mean_bond_length_angstrom": 1.976, "formation_energy_ev_per_atom": -3.205, "bulk_modulus_gpa": 53.967, "shear_modulus_gpa": 35.465, "failures": [], "structure_from_the_learned_potential": {"cubic_cell_side_angstrom": 10.771, "positions_angstrom": {"Al": [[2.831, 8.882, 4.155], [10.171, 8.007, 4.091], [7.507, 2.104, 9.932], [0.261, 0.506, 6.444], [4.639, 2.201, 8.972], [7.664, 9.833, 3.391], [6.639, 5.337, 6.666], [8.766, 6.203, 2.232], [7.708, 0.41, 1.346], [5.454, 4.749, 9.513], [2.368, 3.831, 10.299], [6.401, 5.047, 3.547], [2.445, 3.51, 2.682], [4.245, 0.876, 3.434]], "Ca": [[3.989, 3.357, 5.533], [5.916, 7.591, 1.34], [3.046, 10.042, 8.274], [5.741, 8.091, 8.464], [9.846, 7.539, 8.178], [7.531, 2.3, 4.719], [10.336, 1.057, 9.622], [0.628, 6.059, 1.042], [3.079, 6.12, 6.957], [2.304, 0.738, 1.131]], "O": [[5.075, 9.992, 7.19], [7.693, 7.222, 9.016], [4.429, 0.258, 1.726], [9.458, 5.416, 9.378], [8.333, 6.927, 0.715], [1.012, 9.753, 6.905], [6.234, 4.378, 5.197], [3.798, 2.574, 3.308], [1.34, 1.617, 7.172], [6.977, 4.995, 10.376], [3.984, 3.659, 9.713], [3.033, 8.415, 5.892], [10.605, 3.909, 7.405], [7.46, 6.403, 3.31], [8.39, 2.23, 0.825], [9.355, 10.596, 0.804], [7.698, 0.778, 3.102], [9.229, 7.899, 5.561], [5.203, 9.283, 10.482], [10.253, 6.828, 2.867], [4.532, 1.75, 7.264], [2.507, 7.922, 0.359], [9.495, 9.474, 3.252], [3.503, 7.659, 3.149], [9.434, 2.75, 3.296], [2.086, 3.013, 1.046], [4.069, 0.818, 9.936], [3.505, 5.492, 4.849], [2.955, 10.543, 3.795], [7.084, 0.928, 6.679], [0.919, 7.081, 6.91], [7.898, 9.246, 7.325], [1.454, 10.279, 10.072], [2.498, 3.975, 7.155], [5.006, 5.625, 2.675], [3.305, 7.698, 8.658], [0.092, 7.89, 10.154], [7.028, 9.242, 4.838], [5.32, 5.355, 7.832], [0.302, 0.843, 2.455], [2.15, 5.584, 10.124], [9.371, 4.656, 1.569], [0.797, 9.298, 1.584], [4.689, 6.316, 10.379], [2.405, 5.276, 2.481], [7.884, 0.46, 9.204], [7.167, 3.655, 2.754], [8.948, 2.829, 9.117], [1.244, 2.906, 9.33], [6.202, 2.915, 9.142], [10.403, 1.044, 4.945], [8.122, 4.605, 7.225], [5.272, 1.008, 4.908], [1.015, 8.522, 4.553], [6.404, 0.979, 0.298], [6.77, 7.076, 6.346], [9.635, 0.434, 7.459], [1.227, 2.939, 3.801], [7.041, 9.502, 1.822]], "Si": [[8.57, 3.333, 2.015], [3.198, 6.874, 10.049], [9.248, 4.165, 8.275], [8.089, 0.07, 7.673], [8.082, 6.123, 10.098], [10.311, 10.22, 2.026], [1.172, 8.846, 0.018], [5.088, 0.012, 0.238], [5.438, 0.598, 6.492], [7.699, 8.308, 5.939], [3.583, 6.045, 3.346], [1.259, 3.152, 7.698], [1.429, 8.373, 6.174], [0.017, 1.933, 3.678]]}}, "structure_relaxed_by_dft": {"cubic_cell_side_angstrom": 10.764, "positions_angstrom": {"Al": [[2.816, 8.888, 4.144], [10.163, 7.997, 4.097], [7.496, 2.106, 9.921], [0.266, 0.497, 6.458], [4.629, 2.209, 8.966], [7.648, 9.823, 3.384], [6.63, 5.327, 6.66], [8.773, 6.198, 2.233], [7.703, 0.405, 1.334], [5.452, 4.744, 9.512], [2.364, 3.828, 10.305], [6.396, 5.051, 3.541], [2.436, 3.513, 2.686], [4.239, 0.882, 3.43]], "Ca": [[3.989, 3.352, 5.535], [5.912, 7.592, 1.32], [3.042, 10.042, 8.277], [5.735, 8.082, 8.462], [9.858, 7.525, 8.163], [7.512, 2.297, 4.705], [10.333, 1.076, 9.644], [0.633, 6.064, 1.042], [3.094, 6.12, 6.944], [2.296, 0.734, 1.149]], "O": [[5.075, 9.986, 7.195], [7.696, 7.22, 9.005], [4.425, 0.264, 1.728], [9.459, 5.408, 9.366], [8.345, 6.919, 0.714], [1.017, 9.737, 6.915], [6.227, 4.373, 5.186], [3.795, 2.581, 3.302], [1.358, 1.612, 7.164], [6.976, 4.997, 10.376], [3.98, 3.66, 9.723], [3.04, 8.412, 5.876], [10.605, 3.897, 7.393], [7.473, 6.397, 3.318], [8.387, 2.224, 0.814], [9.354, 10.589, 0.805], [7.688, 0.774, 3.093], [9.22, 7.885, 5.568], [5.186, 9.28, 10.466], [10.261, 6.824, 2.865], [4.543, 1.756, 7.259], [2.51, 7.917, 0.361], [9.477, 9.456, 3.255], [3.487, 7.666, 3.139], [9.421, 2.744, 3.291], [2.063, 3.007, 1.053], [4.059, 0.825, 9.928], [3.505, 5.483, 4.838], [2.939, 10.553, 3.79], [7.09, 0.924, 6.668], [0.931, 7.06, 6.899], [7.885, 9.239, 7.318], [1.455, 10.279, 10.074], [2.513, 3.976, 7.157], [5.011, 5.644, 2.665], [3.296, 7.699, 8.648], [0.099, 7.88, 10.144], [7.013, 9.228, 4.83], [5.314, 5.343, 7.826], [0.299, 0.835, 2.473], [2.147, 5.579, 10.116], [9.374, 4.651, 1.561], [0.8, 9.288, 1.591], [4.69, 6.314, 10.364], [2.407, 5.276, 2.469], [7.863, 0.46, 9.202], [7.158, 3.661, 2.741], [8.938, 2.825, 9.103], [1.248, 2.903, 9.325], [6.194, 2.923, 9.134], [10.39, 1.051, 4.965], [8.115, 4.603, 7.213], [5.269, 1.003, 4.902], [1.009, 8.527, 4.554], [6.395, 0.984, 0.296], [6.751, 7.065, 6.344], [9.641, 0.419, 7.479], [1.22, 2.947, 3.809], [7.032, 9.495, 1.809]], "Si": [[8.564, 3.329, 2.004], [3.195, 6.869, 10.038], [9.245, 4.159, 8.26], [8.087, 0.066, 7.674], [8.086, 6.121, 10.089], [10.301, 10.206, 2.036], [1.174, 8.842, 0.023], [5.078, 0.018, 0.236], [5.441, 0.597, 6.488], [7.684, 8.295, 5.938], [3.582, 6.051, 3.336], [1.269, 3.149, 7.691], [1.436, 8.363, 6.171], [0.011, 1.934, 3.689]]}}, "run_times": ["melt and quench on the learned potential PET-MAD-S 1.6, 6 runs (97 to 105 atoms): 4,331 to 4,930 s each on 4 vCPUs (AMD EPYC).", "r²SCAN+rVV10 relaxation in VASP, 6 runs (97 to 105 atoms): 235 to 1,511 s each on 16 vCPUs (AMD EPYC, Intel Xeon).", "r²SCAN response to a field in VASP, 4 runs (100 to 105 atoms): 984 to 1,825 s each on 16 vCPUs (AMD EPYC, Intel Xeon).", "r²SCAN+rVV10 force constants in VASP, 4 runs (100 to 105 atoms): 489 to 940 s each on 16 vCPUs (AMD EPYC, Intel Xeon).", "r²SCAN+rVV10 elastic constants in VASP, 6 runs (97 to 105 atoms): 611 to 1,204 s each on 16 vCPUs (AMD EPYC, Intel Xeon).", "HSE06 levels in VASP, 4 runs (100 to 105 atoms): 128 to 273 s each on 16 vCPUs (AMD EPYC, Intel Xeon).", "r²SCAN optical spectrum in VASP, 4 runs (100 to 105 atoms): 610 to 697 s each on 16 vCPUs (AMD EPYC, Intel Xeon).", "r²SCAN response to a field in VASP (again, by damped steps, as the Born charges had missed their sum rule) (105 atoms): 2,657 s on 16 vCPUs (AMD EPYC)."]}